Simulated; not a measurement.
{"formula": "LaAu2Ge2", "space_group": "I4/mmm", "property": "relaxed structure and ground state", "method": {"name": "AM05", "program": "VASP 6.6.1", "in_general": "The crystal is relaxed with density functional theory in VASP, a plane-wave PAW code, using AM05, a GGA functional, with spin. DFT starts from a learned potential's guess (PET-MAD or PET-OMat) where that lies near the starting structure, and from the starting structure too where the guess goes far. A few collinear magnetic orders are tried wherever a moment survives, and the relaxation keeps the starting symmetry unless such an order lowers it. All this is at 0 K, for perfectly ordered crystals, without zero-point energy, spin–orbit coupling, a Hubbard U or long-range dispersion forces. VASP gives the energies, forces and stresses, and our own optimiser moves the atoms and the cell, with the stress corrected for the finite cutoff."}, "structure": {"cell": {"a": 4.413, "c": 10.444}, "sites": [["La", "2a", 0, 0, 0], ["Au", "4d", 0, 0.5, 0.25], ["Ge", "4e", 0, 0, 0.3822]], "relaxed_in": "AM05", "starting_structure": "a calculated one from the Alexandria database", "before_relaxation": {"space_group": "I4/mmm", "cell": {"a": 4.516, "c": 10.514}, "sites": [["La", "2a", 0, 0, 0], ["Au", "4d", 0, 0.5, 0.25], ["Ge", "4e", 0, 0, 0.3815]]}}, "values": {"volume_Å3_per_atom": 20.34, "density_g_per_cm3": 11.07, "formation_energy_eV_per_atom": -0.645, "band_gap_eV": 0.0, "magnetic_order": "none"}, "notes_on_the_results": {"notes": ["Relaxed LaAu₂Ge₂: space group I4/mmm, 5 atoms in the primitive cell, 20.34 Å³ per atom, 11.07 g/cm³", "Neighbours: La has 8 Ge at 3.35 Å and 8 Au at 3.42 Å [2 more Ge at 3.99 Å]. Au has 4 Ge at 2.60 Å, 4 Au at 3.12 Å and 4 La at 3.42 Å. Ge has 1 Ge at 2.46 Å, 4 Au at 2.60 Å and 4 La at 3.35 Å [1 more La at 3.99 Å].", "Formation energy: −0.645 eV per atom, from double hcp La (space group P6_3/mmc), fcc Au (space group Fm-3m) and Ge (space group Fd-3m).", "Magnetism: no moments. No lower state came from starting with parallel spins.", "Band gap (AM05): none, so it is a metal. The density of states at the Fermi level, averaged over about 0.1 eV, is 0.29 per eV per atom."]}, "run_times": {"this_calculation": ["The learned potential PET-MAD, first guess at the structure, which DFT may not use (5 atoms): 12 s on 4 vCPUs (Intel Xeon).", "VASP, AM05 single point, 4 runs (5 atoms): from 16 s (243 k-points, light settings) to 54 s (512 k-points) on 16 vCPUs, summing to 2.1 min.", "The learned potential PET-OMat, finite-difference Hessian to precondition DFT's relaxation, 2 runs (5 atoms): 12 to 14 s each on 4 vCPUs (Intel Xeon).", "VASP, AM05 relaxation, 2 runs (5 atoms): 1.8 min (200 k-points, 4 steps) and 2.0 min (512 k-points, 3 steps) on 16 vCPUs (AMD EPYC).", "VASP, AM05 single point with band energies (5 atoms, 512 k-points, bands at 128 k-points): 98 s on 16 vCPUs (AMD EPYC).", "Together these used 2.0 vCPU-hours."]}}